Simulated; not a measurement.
{"formula": "Ca3ZnGe3", "space_group": "C2/m", "property": "electric field gradients and quadrupole couplings", "method": {"name": "r²SCAN", "program": "dft", "known_error": "In our tests on 74 crystals, 83 quadrupole couplings of various elements lay typically 10% from the measured ones, and within 25% four times in five, though small ones can be far off."}, "notes": ["The gradients are for atoms at rest. Vzz is the tensor's principal value of largest size. A coupling is the size of eQVzz/h, for the isotope's tabulated quadrupole moment Q (Stone, IAEA, INDC(NDS)-0833, 2021). A site's number counts its element's sites in the structure's order."], "caution": "Some of these results are doubtful; see the notes after them.", "values": {"sites": {"Ca1": {"Vzz_1e21_V_per_m2": 2.0, "asymmetry": 0.05, "isotope": "43Ca", "quadrupole_coupling_size_MHz": 1.98, "highest_NQR_line_MHz": 0.423}, "Ca2": {"Vzz_1e21_V_per_m2": -0.69, "asymmetry": 0.16, "isotope": "43Ca", "quadrupole_coupling_size_MHz": 0.682, "highest_NQR_line_MHz": 0.146}, "Ca3": {"Vzz_1e21_V_per_m2": 0.94, "asymmetry": 0.96, "isotope": "43Ca", "quadrupole_coupling_size_MHz": 0.924, "highest_NQR_line_MHz": 0.178}, "Zn": {"Vzz_1e21_V_per_m2": -2.05, "asymmetry": 0.11, "Vzz_axis": "towards a neighbouring Ge", "isotope": "67Zn", "quadrupole_coupling_size_MHz": 6.05, "highest_NQR_line_MHz": 1.81}, "Ge1": {"Vzz_1e21_V_per_m2": 8.82, "asymmetry": 0.65, "isotope": "73Ge", "quadrupole_coupling_size_MHz": 41.8, "highest_NQR_line_MHz": 6.73}, "Ge2": {"Vzz_1e21_V_per_m2": -11.6, "asymmetry": 0.7, "isotope": "73Ge", "quadrupole_coupling_size_MHz": 55.0, "highest_NQR_line_MHz": 8.79}, "Ge3": {"Vzz_1e21_V_per_m2": 10.1, "asymmetry": 0.93, "isotope": "73Ge", "quadrupole_coupling_size_MHz": 47.9, "highest_NQR_line_MHz": 7.4}}}, "structure": {"cell": {"a": 10.676, "b": 4.516, "c": 14.194, "beta": 110.88}, "sites": [["Ca", "4i", 0.0347, 0, 0.3812], ["Ca", "4i", 0.0977, 0, 0.9222], ["Ca", "4i", 0.2436, 0, 0.226], ["Zn", "4i", 0.2577, 0, 0.6023], ["Ge", "4i", 0.3698, 0, 0.4603], ["Ge", "4i", 0.388, 0, 0.9239], ["Ge", "4i", 0.4596, 0, 0.7682]], "relaxed_in": "r²SCAN", "starting_structure": "a calculated one from the Alexandria database"}, "ground_state": {"method": "r²SCAN", "program": "dft", "energy_above_hull_meV_per_atom": 29, "magnetic_order": "none"}, "notes_on_the_results": {"notes": ["At Ca1, Ca2, Ca3, Ge1, Ge2 and Ge3, a coarser mesh of k-points may change the gradient by up to a quarter, or by 0.04 × 10²¹ V/m² where it is small.", "Where the asymmetry is near 1, Vzz's sign and axis say little."]}, "run_times": {"this_property": ["r²SCAN single point with electric field gradients, 2 runs (14 atoms): 15 s (288 k-points) and 41 s (735 k-points) on 16 vCPUs (AMD EPYC)."]}}